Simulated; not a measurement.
{"formula": "CeIr5", "space_group": "P6/mmm", "property": "a calculation that gave no result", "of": {"calculation": "magnetocrystalline anisotropy", "settings": {"functional": "r2SCAN", "self-consistent": false}}, "method": {"name": "magnetocrystalline anisotropy, for the crystal as relaxed in r²SCAN", "program": "dft"}, "notes": ["The remaining notes are on the crystal's structure and ground state.", "r²SCAN leaves the 4f electron of trivalent Ce at the Fermi level, which can make an insulator a metal. A partly filled 4f shell has several states in r²SCAN, and a calculation can end in one that is up to 0.1 eV per atom above the lowest."], "caution": "The crystal's structure or ground state is in some doubt; see the notes after the results.", "structure": {"cell": {"a": 5.264, "c": 4.335}, "sites": [["Ce", "1a", 0, 0, 0], ["Ir", "2c", "1/3", "2/3", 0], ["Ir", "3g", 0.5, 0, 0.5]], "relaxed_in": "r²SCAN", "starting_structure": "a measured one from the Crystallography Open Database"}, "ground_state": {"method": "r²SCAN", "program": "dft", "energy_above_hull_meV_per_atom": 59, "magnetic_order": "ferromagnetic", "kind_of_order_is_decided_in_this_method": false}, "notes_on_the_results": {"notes": ["The anisotropy is not settled, since the spins' response to spin–orbit coupling could not be solved.", "The remaining notes are on the crystal's structure and ground state.", "The magnetic order is undecided, since the lowest states are too close to rank with confidence. DFT often gives a metal weak moments that the real one lacks, so this one's may not be real."]}, "run_times": {"this_calculation": ["r²SCAN single point with force-theorem magnetic anisotropy, stopped by an error (6 atoms, 441 k-points, spin-polarised): 22 s on 16 vCPUs (AMD EPYC)."]}}